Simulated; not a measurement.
{"formula": "Ni5SnTe2", "space_group": "I4/mmm", "property": "magnetic ordering temperature, exchange couplings and magnons", "method": {"name": "r²SCAN linear response, with a classical Monte Carlo", "program": "The DFT code and UppASD 6.0.2"}, "notes": ["The spins are turned slightly, with all the electrons free to relax, and the energy is mapped on E = −Σ J e·e over pairs of unit vectors, so a positive J favours parallel spins.", "The Curie–Weiss temperature is much rougher than an ordering temperature, and can have the wrong sign where couplings compete.", "A coupling's neighbours are the number of such pairs that an atom of its first site has, on average.", "An element's sites are numbered as they come in the structure.", "The values leave out spin–orbit coupling."], "caution": "Some of these results are doubtful; see the notes after them.", "structure": {"cell": {"a": 3.725, "c": 19.387}, "sites": [["Ni", "2a", 0, 0, 0], ["Ni", "8g", 0, 0.5, 0.0928], ["Sn", "2b", 0, 0, 0.5], ["Te", "4e", 0, 0, 0.1773]], "relaxed_in": "r²SCAN+rVV10", "starting_structure": "a calculated one from the Alexandria database"}, "values": {"neel_temperature_K": 49, "mean_field_temperature_K": 62, "curie_weiss_temperature_K": 39, "model_keeps_the_order": true, "magnon_bandwidth_meV": 261, "mean_spins_with_what_they_induce_μB": {"Ni2": 0.18}, "chief_couplings": [{"pair": "Ni2–Ni2", "distance_Å": 2.63, "neighbours": 4, "spins": "parallel", "J_meV": 2.32}, {"pair": "Ni2–Ni2", "distance_Å": 3.6, "neighbours": 1, "spins": "opposed", "J_meV": -0.46}, {"pair": "Ni2–Ni2", "distance_Å": 3.72, "neighbours": 2, "spins": "parallel", "J_meV": -0.34}, {"pair": "Ni2–Ni2", "distance_Å": 3.72, "neighbours": 2, "spins": "parallel", "J_meV": -0.01}, {"pair": "Ni2–Ni2", "distance_Å": 4.46, "neighbours": 4, "spins": "opposed", "J_meV": -0.29}, {"pair": "Ni2–Ni2", "distance_Å": 5.18, "neighbours": 2, "spins": "opposed", "J_meV": -0.34}, {"pair": "Ni2–Ni2", "distance_Å": 5.18, "neighbours": 2, "spins": "opposed", "J_meV": -0.17}, {"pair": "Ni2–Ni2", "distance_Å": 5.27, "neighbours": 4, "spins": "parallel", "J_meV": 0.88}, {"pair": "Ni2–Ni2", "distance_Å": 6.1, "neighbours": 1, "spins": "opposed", "J_meV": -0.26}, {"pair": "Ni2–Ni2", "distance_Å": 6.64, "neighbours": 4, "spins": "opposed", "J_meV": -0.15}, {"pair": "Ni2–Ni2", "distance_Å": 7.9, "neighbours": 4, "spins": "parallel", "J_meV": 0.45}]}, "ground_state": {"method": "r²SCAN+rVV10", "program": "dft", "energy_above_hull_meV_per_atom": 0, "magnetic_order": "antiferromagnetic", "kind_of_order_is_decided_in_this_method": false}, "notes_on_the_results": {"notes": ["No d or f shell in it has a moment of over 0.25 μB, so the model takes the atoms with the largest moments for its spins. Such moments needn't act as rigid spins, so its temperatures may be far off.", "In this calculation it is a metal.", "All of one atom's couplings add up to: Ni2 +16.1 meV. In such a sum each counts as positive where it favours this order. The model fades them out between 12 and 24 Å, and each sum is of the faded ones, though the chief couplings are given whole. In the model, parallel spins lie 3.1 meV per spin above this order, with the structure held.", "In the model this order is stable against every small turn, so no spiral, canting or other order lies lower.", "Moments this small change their size as they turn, which the model leaves out, so the temperatures may be wrong by a factor of two or more.", "The magnons are from linear spin-wave theory without anisotropy, and long waves travel at 28 km/s in the fastest direction and 20 in the slowest. But the long waves depend too much on distant couplings for that to be given as a value. The higher magnons would be broadened by the electrons' spin flips. The model holds these small moments at a fixed size, so its magnons may be far off.", "The response is on a k-mesh of 675 points, with a smearing of 0.1 eV.", "A metal's distant couplings converge slowly. In our test on 142 metals of up to 16 atoms, by the force theorem, a k-mesh 1.5 times as fine, with the couplings faded out by 36 Å, changed the mean-field temperature by a median 1%. It changed those stiffnesses and magnon speeds that we would give as values by a median 3%, and one in ten by over 14%, and it reversed the order's stability against small turns in 9 of the metals.", "The state that began with all its spins parallel has lost its moments, and lies 1.1 meV per spin above this order in r²SCAN+rVV10, which is far less than parallel spins do in the model. The long magnons' speed rests on that energy, so the model's is doubtful.", "The remaining notes are on the crystal's structure and ground state.", "The magnetic order is undecided, since the lowest states are too close to rank with confidence. Only some starts reach its moments, and DFT often gives such a metal moments that the real one lacks, so this one's may not be real."]}, "run_times": {"this_property": ["r²SCAN single point (8 atoms, 100 k-points, spin-polarised, light settings): 10 s on 4 vCPUs (AMD EPYC).", "r²SCAN single point with exchange couplings (8 atoms, 675 k-points, spin-polarised): 16 min on 8 vCPUs (Intel Xeon).", "UppASD, classical Heisenberg Monte Carlo temperature scan with the model's ground state and spin waves (4 spins and 3,434 couplings per cell, supercells of some thousands of spins): 6.5 min on 4 vCPUs (AMD EPYC).", "Together these used 2.6 vCPU-hours."]}}